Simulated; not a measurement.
{"formula": "LuMo6Se8", "space_group": "R-3", "property": "Bader charges", "method": {"name": "r²SCAN, with Bader's analysis of the density", "program": "our DFT code", "known_error": "In our tests on over 100 crystals, our DFT code's and VASP's mean charges of an element differed by 0.01 e in the median, and by about 0.3 e at most, in perchlorates, where our DFT code's match a calculation with all the electrons."}, "notes": ["A Bader charge is not an oxidation state: in a salt it's usually smaller, and in an alloy it also counts how the atoms share the space.", "Our own script averages the atoms' charges, and gives any maximum of the density on a bond between two like atoms of a non-metal or metalloid to those atoms.", "Electrons between the atoms, as in an electride, count as an atom's unless the density has a maximum there."], "structure": {"cell": {"a": 9.5, "c": 11.722}, "sites": [["Lu", "3a", 0, 0, 0], ["Mo", "18f", 0.0182, 0.1699, 0.4055], ["Se", "6c", 0, 0, 0.2345], ["Se", "18f", 0.0066, 0.6256, 0.7481]], "relaxed_in": "r²SCAN", "starting_structure": "a calculated one from the Materials Project"}, "values": {"mean_charges_e": {"Lu": 1.96, "Mo": 0.81, "Se": -0.86}, "mean_basin_volumes_Å3": {"Lu": 15.7, "Mo": 14.1, "Se": 25.6}}, "ground_state": {"method": "r²SCAN", "program": "our DFT code", "energy_above_hull_meV_per_atom": 33, "magnetic_order": "none"}, "notes_on_the_results": {"notes": ["The remaining notes are on the crystal's structure and ground state.", "The ground state's Fermi level lies about 0.2 eV below a gap of about 1.0 eV, with 1 hole between them for every 15 atoms."]}, "run_times": {"this_property": ["Our DFT code, r²SCAN single point with Bader charges (15 atoms, 320 k-points): 22 s on 16 vCPUs (AMD EPYC)."]}}